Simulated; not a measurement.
{"formula": "RbNaCuF6", "space_group": "Ima2", "property": "band gap", "method": {"name": "HSE06, without phonons or spin–orbit coupling", "program": "dft", "known_error": "In our tests HSE06 left no gap in two magnets that are measured to have one of about 1 eV or more."}, "notes": ["The calculation keeps the crystal's symmetry, so it could miss a gap that needs orbitals or charges to order, or atoms to pair.", "The remaining notes are on the crystal's structure and ground state.", "Without a U, r²SCAN can turn an insulating oxide or halide with moments into a metal.", "r²SCAN can give a metal moments that are too large, or that the real one lacks, and can choose the wrong order."], "structure": {"cell": {"a": 7.437, "b": 9.739, "c": 7.356}, "sites": [["Rb", "4b", 0.25, 0.1049, 0], ["Na", "4a", 0, 0, 0.4929], ["Cu", "4b", 0.25, 0.7491, 0.2443], ["F", "4b", 0.25, 0.1178, 0.4778], ["F", "4b", 0.25, 0.7005, 0.9941], ["F", "8c", 0.0802, 0.6202, 0.2774], ["F", "8c", 0.0799, 0.6226, 0.711]], "relaxed_in": "r²SCAN", "starting_structure": "a calculated one from the Alexandria database"}, "values": {"band_gap_eV": 0.0, "sizes_of_the_largest_moments_within_atomic_spheres_μB": {"Cu": 0.93, "F": 0.3}}, "ground_state": {"method": "r²SCAN", "program": "dft", "energy_above_hull_meV_per_atom": 56, "band_gap_eV": 0.0, "magnetic_order": "antiferromagnetic"}, "notes_on_the_results": {"notes": ["The bands touch, cross or nearly do, so any gap is under 0.05 eV.", "The band edges aren't followed once the gap has closed, so how far the bands overlap or have crossed is unknown.", "The remaining notes are on the crystal's structure and ground state.", "The crystal's relaxation began in space group Imma with 18 atoms in the primitive cell, and didn't keep that symmetry."]}, "run_times": {"this_property": ["HSE06 single point with band energies, 2 runs (36 atoms, 36 k-points, bands at 9 k-points, spin-polarised): 2.9 to 4.5 min each on 32 vCPUs (Intel Xeon).", "PBEsol+U single point, 5 runs (36 atoms, 4 k-points, spin-polarised): 14 to 30 s each on 4 vCPUs (Intel Xeon), summing to 1.9 min.", "PBEsol+U search for the lowest filling of the orbitals (36 atoms, 4 k-points, spin-polarised, light settings): 5.9 min on 4 vCPUs (Intel Xeon).", "PBEsol+U single point (36 atoms, 4 k-points, spin-polarised): 39 s on 4 vCPUs (Intel Xeon).", "Together these used 4.5 vCPU-hours."]}}